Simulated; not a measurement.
{"formula": "YNp5P6", "space_group": "C2/m", "property": "electric field gradients and quadrupole couplings", "method": {"name": "r²SCAN", "program": "dft", "known_error": "In our tests on 74 crystals, none a known magnet or with a U, 83 quadrupole couplings lay typically 10% from the measured ones, but small ones can be far off, and in four salts with nearly degenerate d orbitals Fe's Mössbauer splittings were mostly 1.6 to 3 times too large."}, "notes": ["The gradients are for atoms at rest. Vzz is the tensor's principal value of largest size. A site's number counts its element's sites in the structure's order.", "Spin–orbit coupling is left out, which can move the gradients at and beside Np. In our tests it moved some heavy elements' by next to nothing, and Bi's in Bi₂Se₃ by over half.", "The gradients are those of the magnetic state, whose order, uneven filling of the orbitals or slight distortion can give a site a gradient or an asymmetry that the structure's symmetry forbids. Where it makes a site's atoms differ, the largest is given.", "The remaining notes are on the crystal's structure and ground state.", "A partly filled 5f shell has several states in r²SCAN, and a calculation can end in one that is up to 0.1 eV per atom above the lowest, with another gap and another ranking of the magnetic orders. In our tests, r²SCAN's volumes for metals with moments on uranium, plutonium or americium ran from 6% too small to 15% too large.", "The ground state's moments on neptunium are the spins alone, without the orbital moments that spin–orbit coupling brings. The real moments on neptunium, and their order, may be quite different, and in many such metals they vanish.", "DFT can miss strong correlation in the 5f bands of neptunium, so the real states at the Fermi level may be quite different.", "r²SCAN can give a metal moments that are too large, or that the real one lacks, and can choose the wrong order."], "caution": "Some of these results are doubtful; see the notes after them.", "structure": {"cell": {"a": 6.973, "b": 12.302, "c": 7.087, "beta": 109.84}, "sites": [["Y", "2a", 0, 0, 0], ["Np", "2d", 0, 0.5, 0.5], ["Np", "4g", 0, 0.3326, 0], ["Np", "4h", 0, 0.166, 0.5], ["P", "4i", 0.2505, 0, 0.7509], ["P", "8j", 0.2499, 0.3338, 0.7509]], "relaxed_in": "r²SCAN", "starting_structure": "a calculated one from the Alexandria database"}, "values": {"sites": {"Y": {"Vzz_1e21_V_per_m2": 0.19, "asymmetry": 0.77}, "Np1": {"Vzz_1e21_V_per_m2": null}, "Np2": {"Vzz_1e21_V_per_m2": null}, "Np3": {"Vzz_1e21_V_per_m2": null}, "P1": {"Vzz_1e21_V_per_m2": 1.0, "asymmetry": 0.71, "Vzz_axis": "at 22° to its shortest bond (to Y)"}, "P2": {"Vzz_1e21_V_per_m2": 1.03, "asymmetry": 0.55, "Vzz_axis": "at 23° to its shortest bond (to Y)"}}}, "ground_state": {"method": "r²SCAN", "program": "dft", "energy_above_hull_meV_per_atom": 0, "magnetic_order": "ferromagnetic"}, "notes_on_the_results": {"notes": ["In 10²¹ V/m², Vzz comes out as −4.03 (asymmetry 0.88) at Np1, +3.46 (asymmetry 0.53) at Np2 and +1.81 (asymmetry 0.43) at Np3. That isn't given as a value, since the f shell may be partly filled, and this calculation can't be relied on for which of its orbitals are filled.", "By Löwdin's projections, P1's p orbital along the axis of Vzz holds 1.27 electrons, and the two across it 1.28 each on average; P2's p orbital along the axis of Vzz holds 1.27 electrons, and the two across it 1.28 each on average. These counts move charge from anions to cations, so they compare only between sites with like neighbours, and to about 0.03 electron. In our tests an imbalance of under 0.2 electron followed the gradient poorly.", "At Y, a coarser mesh of k-points may change the gradient by up to a quarter, or by 0.04 × 10²¹ V/m² where it is small.", "Where the asymmetry is near 1, Vzz's sign and axis say little.", "The remaining notes are on the crystal's structure and ground state.", "Spin–orbit coupling takes the ground state's density of states at the Fermi level from 0.23 to 0.32 per eV per atom."]}, "run_times": {"this_property": ["r²SCAN single point with electric field gradients, 2 runs (12 atoms, spin-polarised): 1.9 min (288 k-points) and 4.0 min (9×9×9 k-mesh) on 16 vCPUs (AMD EPYC).", "r²SCAN single point (12 atoms, 288 k-points, spin-polarised): 1.9 min on 16 vCPUs (AMD EPYC).", "Together these used 2.0 vCPU-hours."]}}